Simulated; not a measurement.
{"formula": "MgZr2Rh3", "space_group": "P4/mmm", "property": "optical response and colour of a metal", "method": {"name": "r²SCAN", "program": "dft", "known_error": "In our tests on 21 metals, its reflectance near 633 nm missed the measured one by 4 percentage points in the median, but by 19 to 28 in copper, TiN and AuAl₂, and in an earlier test by 38 in VN."}, "notes": ["The spectrum is that of independent particles, without local fields or spin–orbit coupling. The free electrons' damping isn't calculated, but taken as 0.1 eV. The transitions between bands are smeared by 0.1 eV, and their lifetimes, which would smooth peaks and dips, are left out.", "A reflectance is a flat surface's at normal incidence, and the colour is that of its mirror reflection in daylight. They and ε are means over polarisations. The film is free-standing and has that mean ε, and the sunlight is AM1.5G. The sphere is far smaller than the wavelength, and a value for a range is a mean over photon energy. The dip is the lowest clear local minimum from 390 to 750 nm, and its place is only rough.", "The lowest plasmon is taken as the first energy at which ε₁ rises through zero with an ε₂ under 2, or under 5 if that zero is sharp. The strongest peak of energy loss can lie far higher. Over 8 eV ε₁ often grazes zero, so the plasmon can be many eV wide, and another zero could have counted. Its energy hasn't been tested against measurement."], "structure": {"cell": {"a": 3.29, "c": 9.379}, "sites": [["Mg", "1a", 0, 0, 0], ["Zr", "2g", 0, 0, 0.324], ["Rh", "1d", 0.5, 0.5, 0.5], ["Rh", "2h", 0.5, 0.5, 0.17]], "relaxed_in": "r²SCAN", "starting_structure": "a calculated one from the Alexandria database"}, "values": {"unscreened_plasma_energy_of_free_electrons_eV": 4.18, "least_unscreened_plasma_energy_over_polarisations_eV": 2.76, "polarisation_of_plasmon_and_onset": "across c", "lowest_plasmon_eV": 12.55, "interband_onset_eV": null, "reflectance_percent": {"450 nm": 41, "550 nm": 41, "633 nm": 49, "650 nm": 50}, "permittivity_at_633_nm": {"ε1": -0.32, "ε2": 15}, "dip_in_reflectance": {"wavelength_nm": 500, "reflectance_percent": 40}, "interband_ε2": {"0.5 eV": 65, "0.75 eV": 41, "1 eV": 34, "1.25 eV": 26, "1.5 eV": 19, "2 eV": 14, "3 eV": 13, "5 eV": 12}, "plasmonic_quality_−ε1/ε2_at_633_nm": 0.02, "colour_CIELAB": {"L*": 71, "a*": 6, "b*": 2, "C*": 6}, "sunlight_absorbed_by_an_opaque_piece_percent": 45, "daylight_through_a_10_nm_film_percent": 34, "width_of_hyperbolic_range_eV": 0.0, "absorption_of_a_small_sphere_in_water_um2_per_um3": {"400 to 700 nm": 15, "700 to 1350 nm": 6.3}, "mean_interband_ε2_from_800_to_2500_nm": 34}, "ground_state": {"method": "r²SCAN", "program": "dft", "energy_above_hull_meV_per_atom": 44, "magnetic_order": "none"}, "notes_on_the_results": {"notes": ["The free electrons' plasma energy is 4.18 eV (4.7 across c and 2.8 along c). The plasmon is given for light polarised across c, where the crystal conducts best. That polarisation's ε₁ first rises through zero at 1.96 eV, but with an ε₂ of 14 that is too damped to count as a plasmon. The lowest zero that is sharp, or has little loss, is the plasmon at 12.55 eV.", "Up to 8 eV, the mean ε₂ of the transitions between bands has a local peak of 19 at 4.0 eV. For light polarised across c, the ε₂ of the transitions between bands is already over 1 at 0.3 eV, the lowest energy that is looked at, so no onset is given. A clear window, in which it stays under 1 just above the plasmon, is looked for only where the plasmon lies under 5 eV.", "At 633 nm, depending on the polarisation, it reflects 48% across c and 52% along c, a contrast of 4 points.", "The absorption of a small sphere of it in water has no strong, clear peak between 0.5 and 5 eV, but rises to 43 μm² per μm³ by 5 eV. The sphere's plasmon needs ε₁ near −3.5 and a small ε₂.", "From 0.79 eV to 0.89 eV, ε₁ is negative for one polarisation and positive for another, and that is the widest of several such stretches. But to count as hyperbolic it has to be larger in size than ε₂ in both, and no such range is 0.05 eV wide. Within that stretch it comes nearest at 0.84 eV, where ε is −21 + 39i across c and 0.61 + 45i along c."]}, "run_times": {"this_property": ["r²SCAN single point with independent-particle optics (6 atoms, 588 k-points, 147-point k-mesh for the optics, 101 bands, k·p interpolation between the k-points): 47 s on 4 vCPUs (AMD EPYC)."]}}